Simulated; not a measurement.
{"formula": "NaMnP", "space_group": "P4/nmm", "property": "infrared spectrum", "method": {"name": "r²SCAN, from the harmonic vibrations at Γ and the Born charges, with those charges from Berry phases, and with the electronic permittivity in HSE06", "program": "dft", "known_error": "In our tests of r²SCAN on 200 measured infrared and Raman lines of 41 crystals, half of the frequencies were within 1.6% and nine in ten within 7%, soft ones worst, but no intensity was compared with a measurement; none of those tests was on a magnet."}, "notes": ["In our tests HSE06's electronic permittivity was 5% below the measured one in MnO, and 7 to 25% below PBEsol+U's in four oxides.", "By symmetry, the optical modes are 2A1g + B1g + 3Eg, seen in Raman spectra alone; and 2A2u + 2Eu, seen in infrared spectra alone.", "Only a few kinds of bond are examined in naming a mode's motion, so it may also stretch others.", "The lines are at their harmonic, transverse frequencies. Stability away from Γ wasn't calculated. Intensities are areas, averaged over directions and for a mole of the formula as it's written. A relative one has the largest as 100, and is null where symmetry forbids the line. Brackets give the direction of the field that is absorbed. Only the main shares of the kinetic energy are given.", "The remaining notes are on the crystal's structure and ground state.", "r²SCAN can choose the wrong magnetic order, or give one to a crystal that really has none."], "caution": "The crystal's structure or ground state is in some doubt; see the notes after the results.", "values": {"infrared_active_lines": 4, "strongest_line_cm-1": 284, "its_intensity_km_per_mol": 432, "total_intensity_km_per_mol": 684, "highest_polar_longitudinal_frequency_cm-1": 333, "lines": [{"frequency_cm-1": 133, "symmetry": "Eu (⊥ c)", "relative_intensity": 21, "raman_active": false, "kinetic_energy": "Na 78%, Mn 18%"}, {"frequency_cm-1": 147, "symmetry": "Eg", "relative_intensity": null, "raman_active": true, "kinetic_energy": "Na 90%"}, {"frequency_cm-1": 168, "symmetry": "Eg", "relative_intensity": null, "raman_active": true, "kinetic_energy": "Mn 61%, P 31%"}, {"frequency_cm-1": 176, "symmetry": "B1g", "relative_intensity": null, "raman_active": true, "kinetic_energy": "Mn 100%"}, {"frequency_cm-1": 190, "symmetry": "A2u (∥ c)", "relative_intensity": 25, "raman_active": false, "kinetic_energy": "Na 79%"}, {"frequency_cm-1": 194, "symmetry": "A1g", "relative_intensity": null, "raman_active": true, "kinetic_energy": "Na 100%"}, {"frequency_cm-1": 275, "symmetry": "A1g", "relative_intensity": null, "raman_active": true, "kinetic_energy": "P 100%", "motion": "stretches Mn–P"}, {"frequency_cm-1": 280, "symmetry": "Eg", "relative_intensity": null, "raman_active": true, "kinetic_energy": "P 61%, Mn 37%", "motion": "stretches Mn–P"}, {"frequency_cm-1": 284, "symmetry": "Eu (⊥ c)", "relative_intensity": 100, "raman_active": false, "kinetic_energy": "P 68%, Mn 32%", "motion": "stretches Mn–P"}, {"frequency_cm-1": 317, "symmetry": "A2u (∥ c)", "relative_intensity": 12, "raman_active": false, "kinetic_energy": "P 63%, Mn 37%", "motion": "stretches Mn–P"}]}, "structure": {"origin_choice": 2, "cell": {"a": 4.056, "c": 6.827}, "sites": [["Na", "2c", 0.25, 0.25, 0.3593], ["Mn", "2a", 0.75, 0.25, 0], ["P", "2c", 0.25, 0.25, 0.7962]], "relaxed_in": "r²SCAN", "starting_structure": "a calculated one from the Materials Project"}, "ground_state": {"method": "r²SCAN", "program": "dft", "energy_above_hull_meV_per_atom": 0, "magnetic_order": "antiferromagnetic"}, "notes_on_the_results": {"notes": ["The Born charges, as means over directions and each element's atoms, are 1.21 for Na, 0.91 for Mn and −2.12 for P. A line's dipole needn't follow from the mean Born charges, since their principal values run from 0.17 to 1.28 for Mn and from −2.40 to −1.56 for P.", "The remaining notes are on the crystal's structure and ground state.", "Without a U, the gap in r²SCAN of a compound with moments on an open d shell can be several times too narrow."]}, "run_times": {"this_property": ["r²SCAN finite-difference Γ-point phonons with their ground state (6 atoms, 192 k-points, spin-polarised): 48 s on 16 vCPUs (AMD EPYC).", "r²SCAN single point with Berry-phase polarisation, 6 runs (6 atoms, 486 k-points, spin-polarised): 21 to 39 s each on 4 vCPUs (Intel Xeon), summing to 3.2 min.", "r²SCAN single point with Berry-phase polarisation, 3 runs (6 atoms, 486 k-points, spin-polarised): 15 to 18 s each on 16 vCPUs, summing to 50 s.", "HSE06 single point (6 atoms, 64 k-points, spin-polarised): 15 s on 16 vCPUs (AMD EPYC).", "HSE06 DFPT permittivity and Born charges with their ground state (6 atoms, 64 k-points, further k-points of its own for the field's response, spin-polarised): 4.3 min on 16 vCPUs (AMD EPYC).", "Together these used 1.9 vCPU-hours."]}}